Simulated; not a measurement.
{"formula": "CrZn2Ga", "space_group": "P4/mmm", "property": "Bader charges", "method": {"name": "r²SCAN, with Bader's analysis of the density", "program": "our DFT code", "known_error": "In our tests on over 100 crystals, our DFT code's and VASP's mean charges of an element differed by 0.01 e in the median, and by about 0.3 e at most, in perchlorates, where our DFT code's match a calculation with all the electrons."}, "notes": ["A Bader charge is not an oxidation state: in a salt it's usually smaller, and in an alloy it also counts how the atoms share the space.", "Our own script averages the atoms' charges, and gives any maximum of the density on a bond between two like atoms of a non-metal or metalloid to those atoms.", "Electrons between the atoms, as in an electride, count as an atom's unless the density has a maximum there.", "The remaining notes are on the crystal's structure and ground state.", "r²SCAN puts the magnetic metals Cr, Fe and Co too low in energy beside many of their compounds, so one that has been made can seem unstable, most of all where that element is among its competing phases.", "r²SCAN can give a metal moments that are too large, or that the real one lacks, and can choose the wrong order."], "caution": "The crystal's structure or ground state is in some doubt; see the notes after the results.", "values": {"mean_charges_e": {"Cr": 0.6, "Zn": -0.13, "Ga": -0.34}, "mean_basin_volumes_Å3": {"Cr": 12.4, "Zn": 14.3, "Ga": 16.3}}, "structure": {"cell": {"a": 3.828, "c": 3.908}, "sites": [["Cr", "1a", 0, 0, 0], ["Zn", "2e", 0, 0.5, 0.5], ["Ga", "1c", 0.5, 0.5, 0]], "relaxed_in": "r²SCAN", "starting_structure": "a calculated one from the Alexandria database"}, "ground_state": {"method": "r²SCAN", "program": "our DFT code", "energy_above_hull_meV_per_atom": 37, "magnetic_order": "antiferromagnetic"}, "notes_on_the_results": {"notes": ["The remaining notes are on the crystal's structure and ground state.", "In its magnetic order, a distortion strains the crystal by up to 0.3%, which is averaged out in the structure that is given."]}, "run_times": {"this_property": ["Our DFT code, r²SCAN single point with Bader charges (8 atoms, 800 k-points, spin-polarised): 20 s on 16 vCPUs (Intel Xeon)."]}}